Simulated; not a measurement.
{"formula": "TiVO3", "space_group": "P1", "property": "a calculation that gave no result", "of": {"calculation": "a switching path"}, "method": {"name": "a switching path, for the crystal as relaxed in r²SCAN+U (U = 1.4 eV on Ti and 1 eV on V)", "program": "The DFT code for the ground state"}, "notes": ["The remaining notes are on the crystal's structure and ground state.", "In our tests on oxides, the gap in r²SCAN with a U missed measured ones by 0.5 eV on average, and was about as often too wide as too narrow.", "r²SCAN+U can choose the wrong magnetic order, or give one to a crystal that really has none."], "caution": "The crystal's structure or ground state is in some doubt; see the notes after the results.", "structure": {"cell": {"a": 5.063, "b": 5.511, "c": 7.532, "alpha": 83.23, "beta": 90.14, "gamma": 90.21}, "sites": [["Ti", "1a", 0, 0, 0], ["Ti", "1a", -0.0011, 0.4157, 0.706], ["Ti", "1a", 0.4902, 0.5313, 0.4903], ["Ti", "1a", 0.982, 0.3983, 0.2033], ["V", "1a", 0.4932, 0.907, 0.1939], ["V", "1a", 0.4991, 0.911, 0.6928], ["V", "1a", 0.4959, 0.5231, -0.002], ["V", "1a", 0.9957, 0.0235, 0.5023], ["O", "1a", 0.1357, 0.3682, 0.941], ["O", "1a", 0.1428, 0.0708, 0.2424], ["O", "1a", 0.1863, 0.7009, 0.5995], ["O", "1a", 0.305, 0.2378, 0.5961], ["O", "1a", 0.3255, 0.8765, 0.9416], ["O", "1a", 0.3272, 0.5518, 0.2559], ["O", "1a", 0.65, 0.8569, 0.4433], ["O", "1a", 0.6662, 0.5571, 0.7426], ["O", "1a", 0.7009, 0.2146, 0.0995], ["O", "1a", 0.8179, 0.71, 0.0977], ["O", "1a", 0.8299, 0.3737, 0.4414], ["O", "1a", 0.8573, 0.0681, 0.7612]], "relaxed_in": "r²SCAN+U (U = 1.4 eV on Ti and 1 eV on V)", "starting_structure": "a calculated one from the Materials Project"}, "ground_state": {"method": "r²SCAN+U", "program": "dft", "energy_above_hull_meV_per_atom": 29, "magnetic_order": "ferrimagnetic"}, "notes_on_the_results": {"notes": ["The polarisation would be the change from a reference, a non-polar structure halfway to the reversed crystal, and each one that DFT was given couldn't be relaxed, or changed too far as it relaxed.", "The remaining notes are on the crystal's structure and ground state.", "The crystal lies 29 meV per atom above another structure of this formula, one from the Materials Project in space group R-3.", "Its opposed V moments are equal, as in an antiferromagnet, and it counts as ferrimagnetic only because no symmetry relates their sites."]}, "run_times": {"this_calculation": ["r²SCAN+U relaxation, 3 runs (20 atoms, spin-polarised): from 2.8 min (90 k-points, 18 steps) to 4.6 min (168 k-points, 12 steps) on 16 vCPUs, summing to 10 min.", "r²SCAN+U single point, 2 runs (20 atoms, 168 k-points, spin-polarised): 52 s to 3.9 min each on 16 vCPUs.", "Together these used 4.1 vCPU-hours."]}}